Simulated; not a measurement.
{"formula": "Ba3In2GeSi", "space_group": "Imm2", "property": "plasma frequency and Fermi velocity", "method": {"name": "r²SCAN", "program": "The DFT code and BoltzTraP2 26.3.1", "known_error": "In our tests on 28 metals, its plasma frequencies missed the measured ones by 13% in the median and were mostly too high, most of all in the magnets Fe and FeSn, at 1.7 and 2.6 times the measured."}, "notes": ["BoltzTraP2 interpolated the bands from 420 irreducible k-points. The sums over the Fermi surface are at 300 K, without spin–orbit coupling. The plasma frequency is Drude's, unscreened. All electrons are taken to have one mean free path λ, which isn't calculated. Correlations that make electrons heavier are left out."], "structure": {"cell": {"a": 4.492, "b": 5.172, "c": 20.706}, "sites": [["Ba", "2a", 0, 0, 0], ["Ba", "2a", 0, 0, 0.3715], ["Ba", "2b", 0, 0.5, 0.685], ["In", "2b", 0, 0.5, 0.1172], ["In", "2b", 0, 0.5, 0.2528], ["Ge", "2a", 0, 0, 0.8282], ["Si", "2a", 0, 0, 0.545]], "relaxed_in": "r²SCAN", "starting_structure": "a calculated one from the Open Quantum Materials Database"}, "values": {"plasma_frequency_eV": 2.06, "rms_fermi_velocity_1e5_m_per_s": 3.81, "resistivity_times_mean_free_path_1e-16_ohm_m2": 46.6, "lowest_plasma_frequency_eV": 0.67, "highest_plasma_frequency_eV": 2.86, "resistivity_times_mean_free_path_along_best_axis_1e-16_ohm_m2": 24.3, "resistivity_times_mean_free_path_along_worst_axis_1e-16_ohm_m2": 444}, "ground_state": {"method": "r²SCAN", "program": "dft", "energy_above_hull_meV_per_atom": 47, "magnetic_order": "none"}, "notes_on_the_results": {"notes": ["The plasma frequency is 2.86 eV along a, 2.04 along b and 0.67 along c, with a root mean square of 2.06. On their own k-mesh, these sums have 0.38 states per eV and atom at the Fermi level.", "The resistivity times λ is 24.3 × 10⁻¹⁶ Ω m² along a, 47.6 along b and 444 along c, with a harmonic mean of 46.6."]}, "run_times": {"this_property": ["r²SCAN single point with band energies (7 atoms, 240 k-points, bands at 65 k-points): 38 s on 4 vCPUs (AMD EPYC).", "r²SCAN single point with band energies, 4 runs (7 atoms, 240 k-points): from 10 s (bands at 192 k-points) to 20 s (bands at 320 k-points) on 16 vCPUs (AMD EPYC), summing to 64 s.", "BoltzTraP2, band interpolation and Boltzmann transport, 3 runs (7 atoms, 4 bands): from 2 s (420 irreducible k-points) to 4 s (192 irreducible k-points) on 4 vCPUs (AMD EPYC), summing to 9 s.", "Together these used 20 vCPU-minutes."]}}